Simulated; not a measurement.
{"formula": "GaGeF5", "space_group": "Immm", "property": "spin–orbit splittings at the band edges", "method": {"name": "r²SCAN with spin–orbit coupling", "program": "dft", "known_error": "In our tests on 11 semiconductors with no atom heavier than tellurium, r²SCAN's split-off energies were typically 5% under the measured ones (in Carrier and Wei, arXiv:cond-mat/0403409), while its gaps are usually too narrow, and its spin splittings have had only one test against measurement (Sakano et al., arXiv:1205.3005)."}, "notes": ["The bands, and so the gap, were made self-consistent with spin–orbit coupling, with no atom moved.", "The crystal has an inversion, which with time reversal keeps every level twofold, so no band's spins are split.", "Coordinates of k are in the reciprocal axes of the conventional cell.", "The remaining notes are on the crystal's structure and ground state.", "The gap of a halide in r²SCAN is typically 25 to 35% too narrow, by our tests."], "structure": {"cell": {"a": 3.815, "b": 6.523, "c": 7.962}, "sites": [["Ga", "2a", 0, 0, 0], ["Ge", "2c", 0.5, 0.5, 0], ["F", "2b", 0, 0.5, 0.5], ["F", "4g", 0, 0.2915, 0], ["F", "4i", 0, 0, 0.2342]], "relaxed_in": "r²SCAN", "starting_structure": "a calculated one from the Alexandria database"}, "values": {"r²SCAN_gap_without_the_coupling_eV": 3.63, "r²SCAN_gap_with_the_coupling_eV": 3.63, "valence_top_at": "zone-boundary point k = (0.5, 0.5, 0)", "conduction_bottom_at": "zone-boundary point k = (0, 0.5, 0.5)", "valence_spin_splitting_meV": 0, "valence_spin_splitting_coefficient_α_eV_Å": 0, "conduction_spin_splitting_meV": 0, "conduction_spin_splitting_coefficient_α_eV_Å": 0}, "ground_state": {"method": "r²SCAN", "program": "dft", "energy_above_hull_meV_per_atom": 119, "magnetic_order": "none"}, "notes_on_the_results": {"notes": ["Without the coupling, neither edge is a threefold level that lies clear of the other bands, so no split-off energy is given."]}, "run_times": {"this_property": ["r²SCAN+SOC single point with band energies (7 atoms, 96 k-points, with a search for the band edges over many further k-points): 7 s on 16 vCPUs (AMD EPYC)."]}}